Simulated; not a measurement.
{"formula": "Ag2OF3", "space_group": "P-1", "property": "magnetic ground state among collinear orders", "method": {"name": "r²SCAN+rVV10", "program": "dft", "known_error": "On insulators without a U in our tests, it told rightly whether a magnet has a net moment or is an antiferromagnet in 124 of 135, missed measured ordered moments by 0.4 μB on average, and gave an order to 9 of 22 that really have none. Its competing phases and elements may have used one too. Put on one zero, their energies agreed within 0.13 meV per atom in nine of ten, but about one magnetic run in fifty ended in another state."}, "notes": ["The moments are spins alone, and a site's is that within a sphere whose radius is about 0.4 of its atom's shortest bond.", "A label such as Ag1 counts that element's sites, in the structure's order.", "Without a U, the gap in r²SCAN+rVV10 of a compound with moments on an open d shell can be several times too narrow."], "caution": "Some of these results are doubtful; see the notes after them.", "values": {"magnetic_order": "antiferromagnetic", "kind_of_order_is_decided_in_this_method": true, "net_moment_μB_per_formula_unit": 0.0, "site_moments_μB": {"Ag1": [0.07, -0.07], "Ag2": [0.38, -0.38], "O": [0.51, -0.51], "F1": [0.07, -0.07], "F3": [0.06, -0.06]}, "list_of_orders": [{"order": "the ground state's order (spins opposed in all of the Ag2–O pairs at 2.94 Å, all of the Ag2–Ag2 pairs at 3.20 Å, all of the O–O pairs at 3.27 Å, none of the Ag2–Ag2 pairs at 3.83 Å and all at 4.15 Å)", "energy_meV_per_magnetic_atom": -42}, {"order": "spins opposed in half of the Ag2–O pairs at 2.94 Å, none of the Ag2–Ag2 pairs at 3.20 Å, all of the O–O pairs at 3.27 Å, all of the Ag2–Ag2 pairs at 3.83 Å and all at 4.15 Å", "energy_meV_per_magnetic_atom": -41}, {"order": "spins opposed in none of the Ag2–O pairs at 2.94 Å, all of the Ag2–Ag2 pairs at 3.20 Å, all of the O–O pairs at 3.27 Å, all of the Ag2–Ag2 pairs at 3.83 Å and all at 4.15 Å", "energy_meV_per_magnetic_atom": -40}, {"order": "parallel spins (no moment on Ag)", "energy_meV_per_magnetic_atom": 0}]}, "structure": {"cell": {"a": 4.157, "b": 6.611, "c": 6.631, "alpha": 110.39, "beta": 102.48, "gamma": 93.69}, "sites": [["Ag", "2i", 0.3666, 0.1317, 0.1747], ["Ag", "2i", 0.0621, 0.4214, 0.756], ["O", "2i", 0.3991, 0.9836, 0.5505], ["F", "2i", 0.0436, 0.1686, 0.8743], ["F", "2i", 0.4336, 0.5607, 0.2346], ["F", "2i", 0.0761, 0.7016, 0.6779]], "relaxed_in": "r²SCAN+rVV10", "starting_structure": "a calculated one from the Alexandria database"}, "ground_state": {"method": "r²SCAN+rVV10", "program": "dft", "energy_above_hull_meV_per_atom": 43}, "notes_on_the_results": {"notes": ["By their coarse meshes of k-points, the list's energies can be several meV off.", "The crystal's relaxation moved far from the starting structure.", "The crystal's strongest bonds, judged by their lengths, formed layers before its relaxation, and now form a three-dimensional network.", "Spins are opposed in all of the Ag2–Ag2 pairs at 3.20 Å and in none at 3.83 Å. The spins form (1 1 −1) layers 1.5 to 1.8 Å apart, two up and two down. The pairs that F bridges at over 140° are Ag–F–Ag at 4.16 Å (174°), all opposed.", "This is the lowest state found from 14 collinear starts. The list's distances and energies, per magnetic atom, are from rougher runs with fewer k-points, on the structure relaxed from parallel spins. With the two compared states relaxed and with the full k-points, this state lies 40 meV per magnetic atom below parallel spins. The list leaves out further states, from −40 up. In the list, the state at 0 is a metal. The atoms that count as magnetic here are half of the Ag."]}}